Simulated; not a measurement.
{"series": "A free film of a compound in the phase polar orthorhombic (Pca2₁) with (011) faces, 6 layers of cations thick, at its crystal's own lattice, bare", "what_changes": "the compound", "about": "These values are gathered from the members' own records, and the series may have further members that aren't given here. A pair of members is compared in the methods that have both. The methods disagree on it if two put it in opposite orders, each by more than any stated margin, and it's otherwise too close to tell if one is within that margin. Signs are counted likewise. A percentage is null where the mean size is within the margin. Agreement between methods doesn't show that they're right.", "quantities": [{"quantity": "the film's energy over the compound's usual crystal, in meV per cation", "methods_and_checks": ["Single points, in VASP unless another code is named, on r²SCAN+rVV10 structures that the learned potential PET-MAD searched, at 0 K with static nuclei. One-shot HSE06 is HSE06's energy and levels on r²SCAN+rVV10's orbitals, without self-consistency. r²SCAN+rVV10's bare surface energies, as means over Wulff shapes, against 17 measured on oxides, nearly all by calorimetry on powders: 28% off on average (our mark is 25%), and 7 are too large in size; the changes between them are 79% off (mark 50%), and 37 of 49 go the right way. This missed our marks. The measurements disagree too: monoclinic ZrO2 has 3.45 J/m² by its heat of solution (Radha et al., 2009), and 1.93 by that of adsorbing water (Drazin and Castro, 2015). r²SCAN+rVV10's shifts of the outer atoms, against 18 from diffraction on TiO2, Al2O3, MgO and ZnO: 64% off on average (our mark is 40%), and 12 are too large in size; 16 of 18 have the right sign. This missed our marks. A search with twice the effort, from another seed, found a lower form, by over 0.02 J/m², in 0 of 40 bare films that keep their phase. The largest gain was 0.00 J/m², or 0% of their mean surface energy. The records give the forms so found, but a film with no such start may have missed as much."], "members": [{"member": "HfO2", "note": "A film that we count as having left this phase is 0.52 J/m² lower in r²SCAN+rVV10. Its faces have over 11 μC/cm² of uncancelled charge. Any faces with which it leaves its phase are passed over, so its faces needn't be those that it has at other thicknesses.", "r²SCAN+rVV10": 905.5, "r²SCAN": 819.5, "PBEsol": 770.6, "LDA": 856.2, "one-shot HSE06": 768.1, "HSE06": 766.0}, {"member": "ZrO2", "note": "A film that we count as having left this phase is 0.50 J/m² lower in r²SCAN+rVV10. Its faces have over 11 μC/cm² of uncancelled charge. Any faces with which it leaves its phase are passed over, so its faces needn't be those that it has at other thicknesses.", "r²SCAN+rVV10": 825.2, "r²SCAN": 744.6, "PBEsol": 707.4, "LDA": 793.5, "one-shot HSE06": 710.5, "HSE06": 710.4}, {"member": "Hf0.5Zr0.5O2", "note": "A film that we count as having left this phase is 0.51 J/m² lower in r²SCAN+rVV10. Its faces have over 11 μC/cm² of uncancelled charge. Any faces with which it leaves its phase are passed over, so its faces needn't be those that it has at other thicknesses.", "r²SCAN+rVV10": 862.1, "r²SCAN": 779.6, "PBEsol": 737.8, "LDA": 823.6, "one-shot HSE06": 740.5, "HSE06": 738.7}], "agreement": {"margin": 3.0, "all methods": {"on_each_member's_sign": {"agree": 3, "disagree": 0}, "on_each_pair's_order": {"agree": 3, "disagree": 0}}, "r²SCAN against r²SCAN+rVV10": {"on_each_member's_sign": {"agree": 3, "disagree": 0}, "on_each_pair's_order": {"agree": 3, "disagree": 0}, "mean_difference": -83.0, "mean_absolute_difference_as_percent_of_the_mean_size": 9.6, "mean_absolute_difference_in_changes_between_members_as_percent_of_their_mean_size": 6.7}, "PBEsol against r²SCAN+rVV10": {"on_each_member's_sign": {"agree": 3, "disagree": 0}, "on_each_pair's_order": {"agree": 3, "disagree": 0}, "mean_difference": -126.0, "mean_absolute_difference_as_percent_of_the_mean_size": 14.5, "mean_absolute_difference_in_changes_between_members_as_percent_of_their_mean_size": 21.3}, "LDA against r²SCAN+rVV10": {"on_each_member's_sign": {"agree": 3, "disagree": 0}, "on_each_pair's_order": {"agree": 3, "disagree": 0}, "mean_difference": -39.8, "mean_absolute_difference_as_percent_of_the_mean_size": 4.6, "mean_absolute_difference_in_changes_between_members_as_percent_of_their_mean_size": 21.9}, "one-shot HSE06 against r²SCAN+rVV10": {"on_each_member's_sign": {"agree": 3, "disagree": 0}, "on_each_pair's_order": {"agree": 3, "disagree": 0}, "mean_difference": -125.0, "mean_absolute_difference_as_percent_of_the_mean_size": 14.4, "mean_absolute_difference_in_changes_between_members_as_percent_of_their_mean_size": 28.3}, "HSE06 against r²SCAN+rVV10": {"on_each_member's_sign": {"agree": 3, "disagree": 0}, "on_each_pair's_order": {"agree": 3, "disagree": 0}, "mean_difference": -126.0, "mean_absolute_difference_as_percent_of_the_mean_size": 14.6, "mean_absolute_difference_in_changes_between_members_as_percent_of_their_mean_size": 30.8}}}, {"quantity": "the film's gap, in eV", "methods_and_checks": ["Single points, in VASP unless another code is named, on r²SCAN+rVV10 structures that the learned potential PET-MAD searched, at 0 K with static nuclei. One-shot HSE06 is HSE06's energy and levels on r²SCAN+rVV10's orbitals, without self-consistency. The crystals' ionisation energies in HSE06, one-shot or self-consistent, against 9 from photoemission on oxides and GaN: 7% off on average (our mark is 10%), and 3 are too large in size; the changes between them are 71% off (mark 50%), and 24 of 27 go the right way. This missed our marks. A search with twice the effort, from another seed, found a lower form, by over 0.02 J/m², in 0 of 40 bare films that keep their phase. The largest gain was 0.00 J/m², or 0% of their mean surface energy. The records give the forms so found, but a film with no such start may have missed as much. One-shot gaps are wider than self-consistent ones by 10% in TiO2, 32% in CeO2, and within 5% of them in our other compounds that had both."], "members": [{"member": "HfO2", "note": "A film that we count as having left this phase is 0.52 J/m² lower in r²SCAN+rVV10. Its faces have over 11 μC/cm² of uncancelled charge. Any faces with which it leaves its phase are passed over, so its faces needn't be those that it has at other thicknesses.", "r²SCAN+rVV10": 3.37, "one-shot HSE06": 4.34, "HSE06": 4.14}, {"member": "ZrO2", "note": "A film that we count as having left this phase is 0.50 J/m² lower in r²SCAN+rVV10. Its faces have over 11 μC/cm² of uncancelled charge. Any faces with which it leaves its phase are passed over, so its faces needn't be those that it has at other thicknesses.", "r²SCAN+rVV10": 3.46, "one-shot HSE06": 4.66, "HSE06": 4.4}, {"member": "Hf0.5Zr0.5O2", "note": "A film that we count as having left this phase is 0.51 J/m² lower in r²SCAN+rVV10. Its faces have over 11 μC/cm² of uncancelled charge. Any faces with which it leaves its phase are passed over, so its faces needn't be those that it has at other thicknesses.", "r²SCAN+rVV10": 3.37, "one-shot HSE06": 4.59, "HSE06": 4.43}], "agreement": {"margin": 0.05, "all methods": {"on_each_member's_sign": {"agree": 3, "disagree": 0}, "on_each_pair's_order": {"agree": 1, "disagree": 0, "too_close_to_tell": 2}}, "one-shot HSE06 against r²SCAN+rVV10": {"on_each_member's_sign": {"agree": 3, "disagree": 0}, "on_each_pair's_order": {"agree": 2, "disagree": 0, "too_close_to_tell": 1}, "mean_difference": 1.13, "mean_absolute_difference_as_percent_of_the_mean_size": 33.2, "mean_absolute_difference_in_changes_between_members_as_percent_of_their_mean_size": 277.8}, "HSE06 against r²SCAN+rVV10": {"on_each_member's_sign": {"agree": 3, "disagree": 0}, "on_each_pair's_order": {"agree": 1, "disagree": 0, "too_close_to_tell": 2}, "mean_difference": 0.923, "mean_absolute_difference_as_percent_of_the_mean_size": 27.2, "mean_absolute_difference_in_changes_between_members_as_percent_of_their_mean_size": 322.2}}}, {"quantity": "the vacuum's level beside the polarisation's negative face, over that beside its positive one, in eV", "methods_and_checks": ["Single points, in VASP unless another code is named, on r²SCAN+rVV10 structures that the learned potential PET-MAD searched, at 0 K with static nuclei. One-shot HSE06 is HSE06's energy and levels on r²SCAN+rVV10's orbitals, without self-consistency. It hasn't been checked against measurements. A search with twice the effort, from another seed, found a lower form, by over 0.02 J/m², in 0 of 40 bare films that keep their phase. The largest gain was 0.00 J/m², or 0% of their mean surface energy. The records give the forms so found, but a film with no such start may have missed as much."], "members": [{"member": "HfO2", "note": "A film that we count as having left this phase is 0.52 J/m² lower in r²SCAN+rVV10. Its faces have over 11 μC/cm² of uncancelled charge. Any faces with which it leaves its phase are passed over, so its faces needn't be those that it has at other thicknesses.", "r²SCAN+rVV10": 1.31, "r²SCAN": 1.31, "PBEsol": 1.19, "LDA": 1.17}, {"member": "ZrO2", "note": "A film that we count as having left this phase is 0.50 J/m² lower in r²SCAN+rVV10. Its faces have over 11 μC/cm² of uncancelled charge. Any faces with which it leaves its phase are passed over, so its faces needn't be those that it has at other thicknesses.", "r²SCAN+rVV10": 1.06, "r²SCAN": 1.07, "PBEsol": 0.95, "LDA": 0.96}, {"member": "Hf0.5Zr0.5O2", "note": "A film that we count as having left this phase is 0.51 J/m² lower in r²SCAN+rVV10. Its faces have over 11 μC/cm² of uncancelled charge. Any faces with which it leaves its phase are passed over, so its faces needn't be those that it has at other thicknesses.", "r²SCAN+rVV10": 0.68, "r²SCAN": 0.68, "PBEsol": 0.62, "LDA": 0.62}], "agreement": {"margin": 0.05, "all methods": {"on_each_member's_sign": {"agree": 3, "disagree": 0}, "on_each_pair's_order": {"agree": 3, "disagree": 0}}, "r²SCAN against r²SCAN+rVV10": {"on_each_member's_sign": {"agree": 3, "disagree": 0}, "on_each_pair's_order": {"agree": 3, "disagree": 0}, "mean_difference": 0.00333, "mean_absolute_difference_as_percent_of_the_mean_size": 0.3, "mean_absolute_difference_in_changes_between_members_as_percent_of_their_mean_size": 1.6}, "PBEsol against r²SCAN+rVV10": {"on_each_member's_sign": {"agree": 3, "disagree": 0}, "on_each_pair's_order": {"agree": 3, "disagree": 0}, "mean_difference": -0.0967, "mean_absolute_difference_as_percent_of_the_mean_size": 9.5, "mean_absolute_difference_in_changes_between_members_as_percent_of_their_mean_size": 9.5}, "LDA against r²SCAN+rVV10": {"on_each_member's_sign": {"agree": 3, "disagree": 0}, "on_each_pair's_order": {"agree": 3, "disagree": 0}, "mean_difference": -0.1, "mean_absolute_difference_as_percent_of_the_mean_size": 9.8, "mean_absolute_difference_in_changes_between_members_as_percent_of_their_mean_size": 12.7}}}, {"quantity": "the polar shift in the film's middle, as a percentage of the crystal's", "methods_and_checks": ["Single points, in VASP unless another code is named, on r²SCAN+rVV10 structures that the learned potential PET-MAD searched, at 0 K with static nuclei. One-shot HSE06 is HSE06's energy and levels on r²SCAN+rVV10's orbitals, without self-consistency. It hasn't been checked against measurements. A search with twice the effort, from another seed, found a lower form, by over 0.02 J/m², in 0 of 40 bare films that keep their phase. The largest gain was 0.00 J/m², or 0% of their mean surface energy. The records give the forms so found, but a film with no such start may have missed as much."], "members": [{"member": "HfO2", "note": "A film that we count as having left this phase is 0.52 J/m² lower in r²SCAN+rVV10. Its faces have over 11 μC/cm² of uncancelled charge. Any faces with which it leaves its phase are passed over, so its faces needn't be those that it has at other thicknesses.", "r²SCAN+rVV10": 74.0}, {"member": "ZrO2", "note": "A film that we count as having left this phase is 0.50 J/m² lower in r²SCAN+rVV10. Its faces have over 11 μC/cm² of uncancelled charge. Any faces with which it leaves its phase are passed over, so its faces needn't be those that it has at other thicknesses.", "r²SCAN+rVV10": 73.0}, {"member": "Hf0.5Zr0.5O2", "note": "A film that we count as having left this phase is 0.51 J/m² lower in r²SCAN+rVV10. Its faces have over 11 μC/cm² of uncancelled charge. Any faces with which it leaves its phase are passed over, so its faces needn't be those that it has at other thicknesses.", "r²SCAN+rVV10": 72.0}]}]}